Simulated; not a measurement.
{"formula": "MgRu2O6", "space_group": "P-31m", "property": "band gap and magnetic moments under pressure", "method": {"name": "r²SCAN, from cells of slightly less and more volume with the shape and atoms relaxed, at 0 K", "program": "dft", "known_error": "In our tests of r²SCAN on nine mostly stiff crystals without moments, the gap's dE/d ln V was on average 1.0 eV from the measured one and its dE/dP 7 meV per GPa, though a soft crystal's error per GPa can be many times that, and those tests say nothing of a magnet's slopes."}, "notes": ["The remaining notes are on the crystal's structure and ground state.", "r²SCAN can choose the wrong magnetic order, or give one to a crystal that really has none."], "caution": "The crystal's structure or ground state is in some doubt; see the notes after the results.", "values": {"gap_slope_with_pressure_meV_per_GPa": -11.1, "gap_slope_with_log_volume_eV": 1.37, "least_direct_gap_slope_with_log_volume_eV": 1.11, "log_moment_slope_with_log_volume": 0.23, "hydrostatic_bulk_modulus_GPa": 123}, "structure": {"cell": {"a": 5.033, "c": 4.483}, "sites": [["Mg", "1a", 0, 0, 0], ["Ru", "2d", "1/3", "2/3", 0.5], ["O", "6k", 0.3513, 0, 0.2651]], "relaxed_in": "r²SCAN", "starting_structure": "a guess, made by putting other elements into another crystal's structure, and relaxing or resizing it with learned potentials"}, "ground_state": {"method": "r²SCAN", "program": "dft", "energy_above_hull_meV_per_atom": 50, "band_gap_eV": 0.79, "magnetic_order": "antiferromagnetic"}, "notes_on_the_results": {"notes": ["With 2% less and more volume (steps of 0.02 in ln V), and the shape and atoms relaxed, in the same magnetic order, the pressure changes by +2.59 and −2.35 GPa, which is a bulk modulus of 123 GPa. Each 1% of volume changes a by 0.22% and c by 0.57%.", "The r²SCAN gap changes by −28 meV when squeezed and by +27 meV when stretched, so dE/d ln V is 1.37 eV and dE/dP is −11.1 meV per GPa.", "The least direct gap changes by −22 meV when squeezed and by +22 meV when stretched, so its dE/d ln V is 1.11 eV and its dE/dP is −9.0 meV per GPa.", "The integral of the spin density's size, which is 0.50 μB per atom, changes by −0.48% when squeezed and by +0.42% when stretched, so d ln m/d ln V is 0.23.", "The remaining notes are on the crystal's structure and ground state.", "The crystal lies 50 meV per atom above another structure of this formula, one from OQMD in space group P4_2/mnm.", "Without a U, the gap in r²SCAN of a compound with moments on an open d shell can be several times too narrow.", "The ground state leaves out spin–orbit coupling, which is strong on Ru, and can change or remove the moments, and with them the order and any gap."]}, "run_times": {"this_property": ["r²SCAN relaxation in a fixed cell, 5 runs (18 atoms, 320 k-points, spin-polarised): from 8 s (2 steps) to 15 s (3 steps) on 16 vCPUs (AMD EPYC), summing to 59 s.", "r²SCAN single point with band energies, 3 runs (18 atoms, 320 k-points, bands at 29 k-points, spin-polarised): 10 to 11 s each on 16 vCPUs (AMD EPYC), summing to 31 s.", "Together these used 24 vCPU-minutes."]}}